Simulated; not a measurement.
{"formula": "Ba2CeTa2N6", "space_group": "I4/mmm", "property": "spin–orbit splittings at the band edges", "method": {"name": "r²SCAN with spin–orbit coupling", "program": "dft", "known_error": "In our tests on 11 semiconductors with no atom heavier than tellurium, r²SCAN's split-off energies were typically 5% under the measured ones (in Carrier and Wei, arXiv:cond-mat/0403409), while its gaps are usually too narrow, and its spin splittings have had only one test against measurement (Sakano et al., arXiv:1205.3005)."}, "notes": ["The bands, and so the gap, were made self-consistent with spin–orbit coupling, with no atom moved.", "The crystal has an inversion, which with time reversal keeps every level twofold, so no band's spins are split.", "Coordinates of k are in the reciprocal axes of the conventional cell.", "The remaining notes are on the crystal's structure and ground state.", "The gap in r²SCAN is typically 20 to 30% too narrow, by our tests."], "structure": {"cell": {"a": 4.046, "c": 21.379}, "sites": [["Ba", "4e", 0, 0, 0.1837], ["Ce", "2a", 0, 0, 0], ["Ta", "4e", 0, 0, 0.407], ["N", "4e", 0, 0, 0.3195], ["N", "8g", 0, 0.5, 0.0693]], "relaxed_in": "r²SCAN", "starting_structure": "a calculated one, made by putting other elements into a structure from the Materials Project or the Crystallography Open Database and relaxing it with the learned potential PET-OMat"}, "values": {"r²SCAN_gap_without_the_coupling_eV": 1.13, "r²SCAN_gap_with_the_coupling_eV": 1.1, "valence_top_at": "near k = (0.33, 0.33, 0)", "conduction_bottom_at": "zone-boundary point k = (0.5, 0, 0.5)", "valence_spin_splitting_meV": 0, "valence_spin_splitting_coefficient_α_eV_Å": 0, "conduction_spin_splitting_meV": 0, "conduction_spin_splitting_coefficient_α_eV_Å": 0}, "ground_state": {"method": "r²SCAN", "program": "dft", "energy_above_hull_meV_per_atom": 0, "magnetic_order": "none"}, "notes_on_the_results": {"notes": ["Without the coupling, neither edge is a threefold level that lies clear of the other bands, so no split-off energy is given."]}, "run_times": {"this_property": ["r²SCAN+SOC single point with band energies (11 atoms, 64 k-points, with a search for the band edges over many further k-points): 11 s on 16 vCPUs (AMD EPYC)."]}}